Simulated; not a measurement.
{"formula": "Sr3Au4Zn2Al2", "space_group": "P-3m1", "property": "optical response and colour of a metal", "method": {"name": "r²SCAN", "program": "dft", "known_error": "In our tests on 21 metals, its reflectance near 633 nm missed the measured one by 4 percentage points in the median, but by 19 to 28 in copper, TiN and AuAl₂, and in an earlier test by 38 in VN."}, "notes": ["The spectrum is that of independent particles, without local fields or spin–orbit coupling. The free electrons' damping isn't calculated, but taken as 0.1 eV. The transitions between bands are smeared by 0.1 eV, and their lifetimes, which would smooth peaks and dips, are left out.", "A reflectance is a flat surface's at normal incidence, and the colour is that of its mirror reflection in daylight. They and ε are means over polarisations. The film is free-standing and has that mean ε, and the sunlight is AM1.5G. The sphere is far smaller than the wavelength, and a value for a range is a mean over photon energy. The dip is the lowest clear local minimum from 390 to 750 nm, and its place is only rough.", "r²SCAN puts the filled d bands of Au too high, so any transitions from them begin too low, in a true metal by some tenths of an eV.", "The lowest plasmon is taken as the first energy at which ε₁ rises through zero with an ε₂ under 2, or under 5 if that zero is sharp. The strongest peak of energy loss can lie far higher. Over 8 eV ε₁ often grazes zero, so the plasmon can be many eV wide, and another zero could have counted. Its energy hasn't been tested against measurement."], "structure": {"cell": {"a": 4.458, "c": 15.753}, "sites": [["Sr", "1a", 0, 0, 0], ["Sr", "2c", 0, 0, 0.2765], ["Au", "2d", "1/3", "2/3", 0.1344], ["Au", "2d", "1/3", "2/3", 0.5966], ["Zn", "2d", "1/3", "2/3", 0.8612], ["Al", "2d", "1/3", "2/3", 0.4362]], "relaxed_in": "r²SCAN", "starting_structure": "a calculated one from the Alexandria database"}, "values": {"unscreened_plasma_energy_of_free_electrons_eV": 4.87, "least_unscreened_plasma_energy_over_polarisations_eV": 3.44, "polarisation_of_plasmon_and_onset": "across c", "lowest_plasmon_eV": 8.64, "interband_onset_eV": null, "reflectance_percent": {"450 nm": 61, "550 nm": 55, "633 nm": 60, "650 nm": 60}, "permittivity_at_633_nm": {"ε1": -6.6, "ε2": 14}, "dip_in_reflectance": {"wavelength_nm": 530, "reflectance_percent": 54}, "interband_ε2": {"0.5 eV": 86, "0.75 eV": 32, "1 eV": 19, "1.25 eV": 13, "1.5 eV": 14, "2 eV": 14, "3 eV": 8.3, "5 eV": 4.2}, "plasmonic_quality_−ε1/ε2_at_633_nm": 0.46, "colour_CIELAB": {"L*": 80, "a*": 4, "b*": -3, "C*": 5}, "sunlight_absorbed_by_an_opaque_piece_percent": 34, "daylight_through_a_10_nm_film_percent": 33, "width_of_hyperbolic_range_eV": 0.0, "absorption_of_a_small_sphere_in_water_um2_per_um3": {"400 to 700 nm": 23, "700 to 1350 nm": 7.1}, "mean_interband_ε2_from_800_to_2500_nm": 26}, "ground_state": {"method": "r²SCAN", "program": "dft", "energy_above_hull_meV_per_atom": 76, "magnetic_order": "none"}, "notes_on_the_results": {"notes": ["The free electrons' plasma energy is 4.87 eV (5.4 across c and 3.4 along c). The plasmon is given for light polarised across c, where the crystal conducts best. That polarisation's ε₁ first rises through zero at 4.63 eV, but with an ε₂ of 2.8 that is too damped to count as a plasmon. With such a loss a zero counts only if its width is under a fifth of its energy, and this one's width is 1.43 eV. The lowest zero that is sharp, or has little loss, is the plasmon at 8.64 eV. By axis, the lowest plasmons are: none under 8 eV (a zero at 4.63 eV is too damped) across c and 4.13 eV (a zero at 1.62 eV is too damped) along c.", "Up to 8 eV, the mean ε₂ of the transitions between bands has a local peak of 4.7 at 5.8 eV. For light polarised across c, the ε₂ of the transitions between bands is already over 1 at 0.3 eV, the lowest energy that is looked at, so no onset is given. A clear window, in which it stays under 1 just above the plasmon, is looked for only where the plasmon lies under 5 eV.", "Between 0.5 and 5 eV, a small sphere of it in water absorbs with its most prominent peak at 3.81 eV, where its cross-section for each volume is 167 μm² per μm³ and ε is −3.2 + 2.0i for the polarisation that absorbs most. The sphere's plasmon needs ε₁ near −3.5 and a small ε₂.", "From 4.14 eV to 4.63 eV, ε₁ is negative for one polarisation and positive for another, and that is the widest of several such stretches. But to count as hyperbolic it has to be larger in size than ε₂ in both, and no such range is 0.05 eV wide. Within that stretch it comes nearest at 4.32 eV, where ε is −0.74 + 3.0i across c and 1.5 + 2.4i along c."]}, "run_times": {"this_property": ["r²SCAN single point with independent-particle optics (11 atoms, 300 k-points, 161 bands, k·p interpolation between the k-points): 93 s on 4 vCPUs (AMD EPYC)."]}}